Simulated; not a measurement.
{"material": "amorphous Al₇₈Si₁₇Sr₅ oxide", "family": "silicate glasses and oxynitrides", "design": {"base": "Al", "second": "Si", "second_percent": 17, "third": "Sr", "third_percent": 5, "fourth": null, "fourth_percent": 0, "nitrogen": 0}, "nominal_atomic_percent": {"Al": 30.47, "O": 60.94, "Si": 6.64, "Sr": 1.95}, "method": "One cell of this glass, which learned potentials quenched from the melt and DFT then relaxed. One cell's values scatter about the glass's. Springs kept the hot anions from pairing. So fast a quench leaves more disorder than a real glass has, and the composition may really crystallise or unmix. VASP then calculated the cells in r²SCAN+rVV10 at one k-point, without spin. A learned potential proposes how the ions follow a strain or a field, and directions in which it slides are pinned. That can leave one cell's modulus a fifth too high. The moduli are Voigt's averages, an upper bound. Neighbours are counted within 1.32 times the cation's usual distance to its three nearest anions, and their means are over the cations. The mean bond length averages each kind of bond's median. The formation energy is from the elements' crystals and molecules, with no correction. The electrons' responses are plain r²SCAN's. The spectrum is of independent electrons on a finer mesh, with the empty bands raised by HSE06's shift. Tauc's line is fitted where α is 30,000 to 200,000 per cm, and no gap is given where it ends well below the cells' lowest transitions. The index is at 633 nm, from ε∞ in a finite field, with that spectrum's dispersion.", "check_against_measurements": {"summary": "Against measurements on dense films and bulk glasses of oxides and oxynitrides, this method's mean error, and its root-mean-square error in a change, were: density 1% low and 5% (45 cases); Young's modulus 18% low and 21% (29 cases); index 1% high and 3% (34 cases); dielectric constant κ 3% low and 37% (76 cases); Tauc gap 13% low and 23% (31 cases, and 1 with no value). Over amorphous materials of all sorts, they were 1% high and 2% for 50 bond lengths, and 1% high and 13% for 53 coordination numbers. No formation energy or thermal conductivity was compared.", "properties": {"density": {"bar": "met", "least_change_taken_as_resolved": "12%"}, "Young's modulus": {"bar": "missed, with an error in a change of 21% (23% among films), against a bar of 11% and 64% for predicting no change", "least_change_taken_as_resolved": "26%"}, "refractive index": {"bar": "missed, with an error in a change of 4.1% among films, against a bar of 3.5% and 19% for predicting no change", "least_change_taken_as_resolved": "7%"}, "dielectric constant κ": {"bar": "missed, with an error in a change of 37% (45% among films), against a bar of 15% and 90% for predicting no change", "least_change_taken_as_resolved": "45%"}, "Tauc gap": {"bar": "missed, with an error in a change of 23%, against a bar of 9% and 39% for predicting no change", "least_change_taken_as_resolved": "26%"}, "mean bond length": {"bar": "missed, with an error in a change of 2.7% among films, against a bar of 2% and 22% for predicting no change", "least_change_taken_as_resolved": "4%"}, "mean coordination number": {"bar": "missed, with an error in a change of 13% (15% among films), against a bar of 10% and 69% for predicting no change", "least_change_taken_as_resolved": "17%"}}}, "atoms_in_the_cell": {"Al": 30, "O": 59, "Si": 6, "Sr": 2}, "density_g_per_cm3": 3.123, "youngs_modulus_gpa": 139.037, "mean_coordination": 4.579, "mean_bond_length_angstrom": 1.854, "formation_energy_ev_per_atom": -3.218, "static_dielectric_constant": 7.452, "refractive_index": 1.644, "tauc_gap_ev": 6.017, "bulk_modulus_gpa": 106.908, "shear_modulus_gpa": 54.174, "electronic_dielectric_constant": 2.665, "hse06_gap_between_levels_at_gamma_ev": 5.696, "failures": [], "structure_from_the_learned_potential": {"cubic_cell_side_angstrom": 10.374, "positions_angstrom": {"Al": [[4.136, 2.417, 7.537], [5.525, 1.973, 3.156], [1.959, 4.596, 7.298], [7.851, 2.032, 4.893], [6.961, 6.692, 2.696], [10.268, 4.004, 0.382], [6.672, 4.468, 5.01], [3.402, 8.407, 5.371], [9.879, 0.678, 3.221], [5.521, 0.352, 6.606], [7.824, 5.847, 7.611], [9.457, 6.921, 1.484], [6.271, 9.429, 4.244], [0.579, 7.72, 6.678], [4.423, 1.962, 0.158], [8.554, 7.212, 4.787], [8.292, 10.088, 6.34], [4.698, 5.694, 6.356], [0.013, 2.087, 7.871], [9.29, 8.468, 8.821], [6.971, 0.205, 9.473], [10.168, 4.822, 5.847], [7.486, 2.664, 7.543], [3.501, 3.324, 4.84], [6.79, 7.365, 10.104], [5.688, 9.514, 1.469], [2.551, 10.005, 7.8], [1.11, 6.419, 9.669], [3.519, 4.822, 9.418], [1.375, 1.345, 10.035]], "O": [[0.69, 0.085, 0.592], [5.614, 5.447, 2.436], [4.037, 8.845, 1.211], [8.602, 3.611, 0.765], [5.801, 2.244, 7.06], [8.047, 4.247, 8.484], [4.079, 3.064, 9.153], [7.238, 2.123, 9.324], [4.033, 1.898, 4.042], [5.811, 0.279, 2.85], [9.594, 8.349, 0.385], [6.84, 9.051, 0.194], [3.263, 9.121, 9.071], [3.818, 4.802, 0.745], [3.885, 0.684, 7.309], [4.887, 4.352, 5.146], [1.195, 5.898, 6.372], [7.621, 6.521, 1.018], [7.287, 5.942, 4.313], [8.997, 6.107, 6.314], [6.231, 4.449, 10.298], [5.065, 7.15, 9.786], [0.434, 7.497, 8.481], [10.097, 4.206, 4.225], [7.658, 8.713, 5.218], [6.074, 8.249, 2.869], [8.677, 7.385, 3.013], [2.105, 8.818, 6.554], [2.815, 1.569, 0.56], [0.014, 7.727, 4.94], [1.344, 0.876, 8.261], [4.822, 9.479, 5.387], [6.772, 0.65, 5.327], [3.682, 5.334, 7.731], [0.744, 7.053, 2.407], [6.364, 5.553, 6.77], [6.826, 2.955, 3.794], [0.217, 2.633, 9.612], [9.11, 0.849, 4.752], [2.923, 3.198, 6.528], [2.299, 4.111, 3.888], [0.762, 1.918, 3.253], [4.012, 6.835, 5.32], [2.56, 6.991, 0.046], [1.739, 4.826, 9.098], [9.54, 9.03, 7.117], [0.38, 3.586, 7.005], [10.144, 5.783, 0.215], [2.442, 8.368, 3.883], [0.915, 3.985, 1.748], [8.819, 10.222, 9.514], [7.909, 7.232, 8.712], [0.452, 9.63, 3.164], [6.788, 10.113, 7.726], [5.476, 0.6, 0.081], [8.801, 0.365, 1.841], [7.888, 3.469, 5.95], [8.837, 1.47, 7.259], [5.193, 2.827, 1.597]], "Si": [[9.528, 9.983, 0.625], [0.828, 8.146, 3.582], [5.297, 4.455, 1.254], [7.571, 3.598, 9.959], [0.877, 3.549, 3.28], [3.75, 8.074, 10.166]], "Sr": [[3.155, 6.261, 2.713], [2.64, 0.252, 2.594]]}}, "structure_relaxed_by_dft": {"cubic_cell_side_angstrom": 10.37, "positions_angstrom": {"Al": [[4.139, 2.419, 7.533], [5.528, 1.98, 3.154], [1.955, 4.602, 7.291], [7.853, 2.031, 4.896], [6.961, 6.689, 2.701], [10.263, 4.0, 0.378], [6.67, 4.467, 5.011], [3.402, 8.405, 5.365], [9.871, 0.675, 3.219], [5.518, 0.351, 6.601], [7.823, 5.844, 7.616], [9.45, 6.917, 1.484], [6.274, 9.434, 4.242], [0.58, 7.718, 6.677], [4.424, 1.959, 0.159], [8.549, 7.21, 4.793], [8.29, 10.085, 6.341], [4.7, 5.694, 6.36], [0.012, 2.085, 7.859], [9.289, 8.46, 8.811], [6.971, 0.198, 9.468], [10.162, 4.825, 5.841], [7.486, 2.663, 7.542], [3.5, 3.321, 4.841], [6.789, 7.361, 10.104], [5.695, 9.519, 1.469], [2.55, 10.005, 7.793], [1.106, 6.418, 9.678], [3.512, 4.806, 9.412], [1.376, 1.349, 10.027]], "O": [[0.685, 0.096, 0.592], [5.614, 5.45, 2.435], [4.042, 8.853, 1.215], [8.604, 3.599, 0.778], [5.804, 2.238, 7.067], [8.051, 4.246, 8.488], [4.079, 3.06, 9.153], [7.247, 2.114, 9.321], [4.037, 1.897, 4.043], [5.819, 0.287, 2.848], [9.598, 8.343, 0.383], [6.847, 9.046, 0.197], [3.257, 9.119, 9.066], [3.812, 4.812, 0.741], [3.882, 0.686, 7.301], [4.887, 4.351, 5.147], [1.189, 5.903, 6.366], [7.618, 6.519, 1.022], [7.281, 5.943, 4.317], [8.989, 6.106, 6.314], [6.23, 4.44, 10.294], [5.062, 7.153, 9.791], [0.431, 7.482, 8.478], [10.097, 4.221, 4.212], [7.655, 8.714, 5.214], [6.082, 8.253, 2.865], [8.68, 7.377, 3.017], [2.105, 8.813, 6.552], [2.817, 1.56, 0.556], [0.009, 7.723, 4.942], [1.342, 0.876, 8.254], [4.819, 9.479, 5.38], [6.77, 0.651, 5.325], [3.68, 5.338, 7.733], [0.742, 7.042, 2.403], [6.361, 5.543, 6.779], [6.831, 2.959, 3.794], [0.215, 2.636, 9.6], [9.107, 0.842, 4.753], [2.922, 3.203, 6.529], [2.303, 4.109, 3.885], [0.759, 1.916, 3.259], [4.013, 6.833, 5.323], [2.547, 7.003, 0.064], [1.735, 4.832, 9.093], [9.537, 9.02, 7.11], [0.381, 3.587, 6.994], [10.13, 5.774, 0.216], [2.434, 8.364, 3.885], [0.926, 3.975, 1.735], [8.816, 10.21, 9.504], [7.906, 7.229, 8.711], [0.443, 9.622, 3.151], [6.782, 10.102, 7.722], [5.486, 0.603, 0.087], [8.788, 0.364, 1.842], [7.885, 3.47, 5.951], [8.831, 1.466, 7.248], [5.177, 2.83, 1.6]], "Si": [[9.521, 9.978, 0.623], [0.818, 8.139, 3.579], [5.291, 4.456, 1.252], [7.573, 3.589, 9.962], [0.882, 3.549, 3.274], [3.745, 8.076, 10.17]], "Sr": [[3.149, 6.261, 2.708], [2.637, 0.248, 2.592]]}}, "run_times": ["melt and quench on the learned potential PET-MAD-S 1.6, 5 runs (97 to 100 atoms): 2,886 to 4,397 s each on 4 vCPUs (AMD EPYC, Intel Xeon).", "r²SCAN+rVV10 relaxation in VASP, 6 runs (97 to 100 atoms): 166 to 388 s each on 16 vCPUs (AMD EPYC, Intel Xeon).", "r²SCAN response to a field in VASP, 4 runs (97 to 100 atoms): 463 to 1,135 s each on 16 vCPUs (AMD EPYC, Intel Xeon).", "r²SCAN+rVV10 force constants in VASP, 4 runs (97 to 100 atoms): 259 to 610 s each on 16 vCPUs (AMD EPYC, Intel Xeon).", "r²SCAN+rVV10 elastic constants in VASP, 6 runs (97 to 100 atoms): 527 to 961 s each on 16 vCPUs (AMD EPYC, Intel Xeon).", "HSE06 levels in VASP, 4 runs (97 to 100 atoms): 81 to 149 s each on 16 vCPUs (AMD EPYC, Intel Xeon).", "r²SCAN optical spectrum in VASP, 4 runs (97 to 100 atoms): 346 to 411 s each on 16 vCPUs (AMD EPYC, Intel Xeon).", "melt and quench on the learned potential PET-MAD-S 1.6 (with VASP's single points, to correct its pressure) (97 atoms): 4,998 s on 4 vCPUs (AMD EPYC)."]}